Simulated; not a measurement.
{"material": "amorphous La₈₈Al₁₂ oxide", "nominal_atomic_percent": {"Al": 4.8, "La": 35.2, "O": 60.0}, "how_its_cells_were_made": "The learned potential PET-MAD-S 1.6 cooled 6 melts of about 100 atoms (starting temperature 3600 to 3900 K) at 80 to 86 K/ps, with its pressure corrected to DFT's, to 45% of their starting temperature, and then to 300 K in a few ps. VASP, in r²SCAN+rVV10 without spin, then relaxed each glass's atoms and volume at 0 K. Springs kept the hot anions from pairing. So fast a quench leaves more disorder than a real glass has, and the composition may really crystallise or unmix.", "cell": "Number 1 of 6. One cell's values scatter about the glass's.", "atoms_in_the_cell": {"Al": 5, "La": 35, "O": 60}, "structure": {"method": "A learned potential's quench, last relaxed in r²SCAN+rVV10 by our DFT code.", "cubic_cell_side_angstrom": 11.885, "positions_angstrom": {"Al": [[7.98, 9.27, 2.58], [7.13, 1.85, 6.44], [0.8, 3.96, 6.2], [2.6, 1.48, 10.65], [6.56, 10.72, 11.57]], "La": [[5.75, 11.2, 2.89], [9.08, 0.45, 1.41], [3.91, 0.99, 6.42], [3.45, 10.66, 9.41], [9.47, 3.99, 6.74], [2.86, 4.07, 9.17], [2.86, 10.26, 1.21], [5.97, 9.63, 6.07], [10.18, 3.16, 3.53], [4.7, 7.3, 3.24], [8.16, 11.12, 8.74], [3.86, 4.39, 5.26], [11.75, 10.98, 11.04], [8.44, 7.47, 8.1], [5.78, 1.89, 11.88], [11.6, 7.01, 5.71], [2.52, 9.74, 5.02], [1.68, 7.27, 11.29], [1.21, 1.29, 3.96], [5.53, 7.57, 10.79], [9.4, 11.61, 5.29], [3.84, 4.79, 0.76], [9.14, 2.36, 9.92], [6.32, 4.65, 8.73], [11.47, 9.71, 7.66], [8.29, 6.49, 4.0], [8.19, 4.69, 0.48], [11.18, 5.53, 9.32], [9.47, 8.38, 11.72], [1.03, 5.59, 2.9], [0.42, 1.32, 7.87], [3.4, 7.36, 7.7], [11.86, 3.03, 0.25], [6.47, 3.26, 3.52], [11.45, 9.64, 2.88]], "O": [[8.15, 10.83, 3.39], [0.95, 7.91, 3.67], [11.58, 5.05, 7.01], [2.13, 0.02, 11.47], [8.09, 9.53, 7.07], [3.52, 2.62, 11.61], [1.7, 6.0, 9.22], [10.59, 0.6, 3.44], [8.67, 5.16, 8.64], [3.97, 7.26, 0.77], [6.02, 5.46, 4.28], [4.02, 9.51, 2.99], [7.55, 0.27, 11.12], [9.61, 2.71, 1.34], [5.04, 11.3, 0.39], [10.22, 11.86, 7.57], [8.27, 4.5, 2.88], [11.22, 7.15, 11.03], [1.46, 5.13, 0.47], [3.29, 2.23, 4.48], [3.38, 5.31, 3.03], [1.74, 0.11, 5.99], [10.77, 7.54, 7.98], [0.97, 9.26, 0.52], [6.7, 1.27, 2.1], [7.18, 3.37, 10.69], [6.1, 7.04, 8.5], [1.23, 2.41, 10.05], [3.36, 8.41, 9.92], [11.65, 2.65, 5.57], [4.17, 5.07, 7.5], [3.59, 1.17, 9.17], [4.22, 7.98, 5.5], [10.89, 9.73, 5.26], [1.55, 11.01, 3.02], [0.46, 3.19, 2.55], [10.27, 10.41, 0.95], [9.31, 8.15, 2.4], [10.65, 1.04, 11.29], [1.06, 11.0, 8.95], [7.72, 6.83, 11.44], [4.69, 5.26, 10.4], [10.18, 4.18, 11.05], [1.6, 5.15, 5.19], [4.13, 10.17, 7.36], [1.5, 8.42, 6.73], [8.94, 6.36, 6.11], [2.02, 3.09, 7.13], [7.3, 9.79, 1.01], [4.74, 11.31, 4.92], [7.05, 0.11, 6.64], [7.74, 2.59, 7.9], [6.78, 8.52, 3.63], [5.93, 3.88, 1.31], [8.32, 2.27, 5.14], [10.71, 2.95, 8.41], [10.73, 5.47, 3.99], [5.64, 2.67, 5.98], [9.8, 9.8, 9.75], [6.34, 9.84, 10.09]]}}, "density": {"method": "The volume that VASP's r²SCAN+rVV10 gave after the learned potential's quench.", "known_error": "It was 4% from the measured density (root mean square) in 45 oxide glasses and dense films.", "g_per_cm3": 5.89}, "thermal_conductivity": {"method": "Calculated by the harmonic theory of Allen and Feldman, in r²SCAN+rVV10 without spin, by our plane-wave PAW DFT code. That relaxed the cell's atoms again at its volume, to 0.003 eV/Å, and found its force constants by perturbation theory, at 500 eV and Γ. They were interpolated to 4×4×4 wavevectors, with the long-ranged forces of the Born charges. A mode's diffusivity sums its couplings to the others by the heat flux, and we gave that sum's delta function a Gaussian's standard deviation of 0.83 meV, which is four spacings of the lower half of the modes. The modes have Bose–Einstein statistics, and the structure is frozen at every temperature. Anharmonicity, the long free paths of sound waves, any electrons' heat and a film's interfaces are left out.", "known_error": "It usually reads low, and it failed its check on films. For about 55 bulk oxide glasses at room temperature, it gave a median 0.8 of the measured value, and 0.65 to 1.1 for eight in ten. About a quarter of those were measured as diffusivities, which we multiplied by our own heat capacities. For 19 oxide and nitride films the median was 0.8 too, but that range was 0.5 to 1.6, and it predicted the changes between one laboratory's films no better than assuming none. In–Zn and In–Ga–Zn oxides read 0.45 to 0.75, and no oxide of Hf or Zr could be checked. Other temperatures are nearly unchecked, and the cold values can be much lower still, as Si₃N₄'s was at 100 K.", "at_300_k_w_per_m_k": 0.687, "along_x_y_and_z_at_300_k_w_per_m_k": [0.684, 0.678, 0.701], "by_temperature_w_per_m_k": {"100 K": 0.414, "150 K": 0.535, "200 K": 0.61, "250 K": 0.657, "300 K": 0.687, "400 K": 0.722, "500 K": 0.741, "600 K": 0.751}}, "dielectric_response": {"method": "Perturbation theory in r²SCAN+rVV10 by our DFT code, on a shifted 2×2×2 mesh, with the ions' part from the harmonic modes at Γ. One soft mode can dominate that part in a cell.", "known_error": "These weren't themselves checked against measurements. In 356 oxide cells both constants were a median 2% above those of a method in VASP, whose static constant erred by about 25% against measured oxides. That one was 1.6 to 1.8 times too high for five of nine films with much La or Zr, and only 0.4 to 0.6 of the four highest measured constants, those of Nb₂O₅, SrTa₂O₆, LaLuO₃ and a bismuth borate.", "electronic_dielectric_constant": 4.09, "static_dielectric_constant": 26.0, "mean_born_charges_e": {"Al": 2.56, "La": 4.02, "O": -2.56}}, "run_times": ["r²SCAN+rVV10 relaxation, perturbation theory with a field and Allen–Feldman sums in our DFT code (100 atoms): 731 s on 16 vCPUs (AMD EPYC)."]}